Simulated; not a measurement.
{"formula": "La3Pd2In3", "space_group": "P-62m", "property": "relaxed structure and formation energy", "method": {"name": "r²SCAN", "program": "dft", "known_error": "On alloys and other crystals with few anions or none in our tests, it missed measured formation enthalpies by 0.05 eV per atom and volumes by 1.5% on average. Its competing phases and elements may have used any of our builds. Put on one zero, their energies agreed within 0.13 meV per atom in nine of ten, but about one magnetic run in fifty ended in another state."}, "notes": ["A learned potential took the relaxation's first steps, and DFT finished it. No distortion of lower symmetry was looked for, except any that an order of spins or orbitals brings, so the crystal may be unstable against one.", "The hull is built from a list of measured and predicted phases of these elements, in the same method. Most of those were relaxed by a learned potential and then loosely by DFT, which in a few left the potential's cell as it was.", "In our tests the cohesive energies of 22 transition metals missed by 0.4 eV per atom on average, and a compound carries its elements' errors in proportion.", "The states at the Fermi level are averaged over about 0.1 eV.", "The formation energy is relative to double hcp La, fcc Pd (ferromagnetic in r²SCAN, unlike the real metal; the moments lower that metal by about 10 meV per Pd atom) and tetragonal In.", "Our list of phases has no other structure of this formula, so none was compared."], "structure": {"cell": {"a": 7.863, "c": 3.969}, "sites": [["La", "3f", 0.4145, 0, 0], ["Pd", "2d", "1/3", "2/3", 0.5], ["In", "3g", 0.7696, 0, 0.5]], "relaxed_in": "r²SCAN", "before_relaxation": {"source": "a calculated one from the Alexandria database", "space_group": "P-62m", "cell": {"a": 7.899, "c": 3.961}, "sites": [["La", "3f", 0.4148, 0, 0], ["Pd", "2d", "1/3", "2/3", 0.5], ["In", "3g", 0.7683, 0, 0.5]]}}, "values": {"formation_energy_eV_per_atom": -0.783, "energy_above_hull_meV_per_atom": 50, "cohesive_energy_eV_per_atom": 4.18, "band_gap_eV": 0.0, "states_at_fermi_level_per_eV_per_atom": 0.71, "unenhanced_sommerfeld_coefficient_mJ_per_K2_per_mol_of_atoms": 1.68, "density_g_per_cm3": 7.61, "volume_Å3_per_atom": 26.57, "magnetic_order": "none", "dimensions_of_bonding": 3, "is_polar": false, "nearest_neighbours_Å": {"La–Pd": 3.09, "Pd–In": 3.11}, "neighbours": {"La": "4 Pd at 3.09 Å, 6 In (2 at 3.43 and 4 at 3.46 Å) and 2 La at 3.97 Å", "Pd": "6 La at 3.09 Å and 3 In at 3.11 Å", "In": "2 Pd at 3.11 Å, 2 In at 3.14 Å and 6 La (2 at 3.43 and 4 at 3.46 Å)"}, "shortest_distances_of_other_pairs_Å": {"Pd–Pd": 3.97}, "lowest_mixture_of_other_formulas": [{"formula": "LaPdIn", "space_group": "P-62m", "share_of_atoms": 0.6, "formation_energy_eV_per_atom": -0.886, "structure_is_from": "OQMD"}, {"formula": "La11Pd4In9", "space_group": "Cmmm", "share_of_atoms": 0.3, "formation_energy_eV_per_atom": -0.775, "structure_is_from": "OQMD"}, {"formula": "La3In5", "space_group": "Cmcm", "share_of_atoms": 0.1, "formation_energy_eV_per_atom": -0.686, "structure_is_by_analogy": true}], "energy_above_that_mixture_meV_per_atom": 50}, "notes_on_the_results": {"notes": ["The relaxed crystal is itself among the listed phases, one from Alexandria.", "No lower state came from starting with parallel or opposed spins."]}, "run_times": {"relaxation_and_ground_state": ["The learned potential PET-MAD, first guess at the structure, which DFT may not use (8 atoms): 10 s on 4 vCPUs (Intel Xeon).", "r²SCAN single point, 14 runs: from 9 s (8 atoms, 225 k-points, light settings) to 2.0 min (16 atoms, 162 k-points, spin-polarised, light settings) on 4 vCPUs, summing to 9.9 min.", "r²SCAN relaxation, 2 runs (8 atoms): 29 s (250 k-points, 4 steps) and 38 s (637 k-points, 5 steps) on 4 vCPUs (Intel Xeon).", "r²SCAN single point with band energies (8 atoms, 250 k-points, bands at 128 k-points): 60 s on 4 vCPUs (AMD EPYC 7R13).", "Together these used 49 vCPU-minutes."]}}